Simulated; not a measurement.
{"formula": "MgZrSe2", "space_group": "P6_3/mmc", "property": "electronic permittivity and Born charges", "method": {"name": "HSE06 perturbation theory, with the ions held, on the structure from r²SCAN", "program": "dft", "known_error": "In our tests of HSE06 on 19 crystals without moments, the electronic permittivity was typically 2% from the measured one, and at worst 35% too low."}, "notes": ["The indices and the reflectance, at normal incidence, hold well below the gap and above the vibrations, and the polarisability is by Clausius and Mossotti's relation. A single permittivity is a mean over directions, and the single index and the reflectance follow from the mean electronic permittivity. The principal indices are listed lowest first, and the birefringence is their spread.", "Tensors have x along a and y in the plane of a and b, and a Born tensor is that of the atom at its site's listed position, with a row for each direction of the field.", "The structure's stability wasn't tested in HSE06."], "caution": "Some of these results are doubtful; see the notes after them.", "values": {"electronic_permittivity": 14.0, "refractive_index": 3.74, "principal_refractive_indices": [2.985, 4.062, 4.062], "birefringence": 1.077, "reflectance_below_the_gap": 0.334, "electronic_polarisability_Å3_per_formula_unit": 15.7, "electronic_permittivity_tensor": [[16.5, 0, 0], [0, 16.5, 0], [0, 0, 8.91]], "born_charges_e": [{"site": "Mg", "mean": 2.54, "tensor": [[2.13, 0, 0], [0, 2.13, 0], [0, 0, 3.37]]}, {"site": "Zr", "mean": 0.05, "tensor": [[-0.15, 0, 0], [0, -0.15, 0], [0, 0, 0.46]]}, {"site": "Se", "mean": -1.3, "tensor": [[-0.99, 0, 0], [0, -0.99, 0], [0, 0, -1.91]]}]}, "structure": {"cell": {"a": 3.738, "c": 13.397}, "sites": [["Mg", "2a", 0, 0, 0], ["Zr", "2b", 0, 0, 0.25], ["Se", "4f", "1/3", "2/3", 0.1203]], "relaxed_in": "r²SCAN", "starting_structure": "a calculated one from the Open Quantum Materials Database"}, "ground_state": {"method": "r²SCAN", "program": "dft", "energy_above_hull_meV_per_atom": 82, "magnetic_order": "none"}, "notes_on_the_results": {"notes": ["Where the gap without exact exchange is narrow or closed, as it is here, HSE06's electronic permittivity can be far off.", "The remaining notes are on the crystal's structure and ground state.", "At its size, the gap in r²SCAN is typically 20 to 40% too narrow, by our tests, and can be under half the real one."]}, "run_times": {"this_property": ["HSE06 single point (8 atoms, 72 k-points): 20 s on 16 vCPUs (Intel Xeon).", "HSE06 DFPT permittivity and Born charges with their ground state (8 atoms, 72 k-points, 576-point k-mesh for the field's response in a reduced basis, 1,024-point k-mesh for the sum of the electric susceptibility, 16-point k-mesh for the exact exchange in that response): 12 min on 32 vCPUs (Intel Xeon).", "Together these used 6.7 vCPU-hours."]}}